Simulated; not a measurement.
{"formula": "Sc4ZrN5", "space_group": "Immm", "property": "orbital make-up of the electronic states", "method": {"name": "r²SCAN, with Löwdin's projections of the states", "program": "our DFT code", "known_error": "In our tests on 61 crystals, our DFT code and VASP agreed within 0.05 eV on a centre and 1 point on a share nine times in ten, but another choice of orbitals often changes a share by 10 to 60% of itself, and typically moves a centre by 0.1 eV, or by 0.3 for an early metal's d and 0.7 for a metal's p."}, "notes": ["Our DFT code projects the states on free atoms' orbitals, made orthogonal by Löwdin's method, and our own script averages over energy, so counts and shares are approximate.", "A shell's centre is the mean energy of the middle 80% of its filled states, over all its element's atoms, and its marks are the means around their 10% and 90% points. Its count includes its share of the bonds, so a formally empty shell has one too.", "What a shell has below the lowest energy that is counted, as in the 2s bands of N, O and F, is left out, so its count can be short.", "Energies are from the Fermi level, and states are counted down to −12 eV. A shell may have gaps between its marks, so its centre is a mean and needn't be a level. Weight in a distant band can pull a mark far out, and the centre too.", "Densities of states are of both spins, and are converged to about 5%, except beside narrow peaks and in dips. Those at the Fermi level are averaged over about 0.1 eV, so beside a steep edge they take in its tail.", "The rest of the states lies in shells that aren't named, such as most elements' outer s, or in no orbital, as between the atoms. Most metals' empty p shells aren't projected on, so their neighbours' counts and shares take in part of that weight.", "The d shell of Sc is wide enough to take in part of the neighbours' states, so its weight in the filled states and at the Fermi level can be too high."], "structure": {"cell": {"a": 3.193, "b": 4.508, "c": 15.97}, "sites": [["Sc", "4i", 0, 0, 0.2013], ["Sc", "4i", 0, 0, 0.3977], ["Zr", "2a", 0, 0, 0], ["N", "2d", 0.5, 0, 0.5], ["N", "4j", 0.5, 0, 0.0994], ["N", "4j", 0.5, 0, 0.2999]], "relaxed_in": "r²SCAN", "starting_structure": "a calculated one from the Alexandria database"}, "values": {"filled_shells": {"Sc 3d": {"electrons_per_atom": 1.5, "centre_eV": -3.87, "lower_mark_eV": -5.5, "upper_mark_eV": -1.7}, "Zr 4d": {"electrons_per_atom": 2.2, "centre_eV": -4.46, "lower_mark_eV": -5.9, "upper_mark_eV": -1.5}, "N 2p": {"electrons_per_atom": 4.2, "centre_eV": -4.07, "lower_mark_eV": -5.6, "upper_mark_eV": -2.8}}, "states_at_the_fermi_level_per_eV_per_atom": 0.14, "mean_states_per_eV_per_atom_in_ranges_from_the_fermi_level": {"−1.5 to 0 eV": 0.067, "−0.3 to 0 eV": 0.13, "0 to 0.3 eV": 0.15, "0 to 1.5 eV": 0.24}, "shares_at_the_fermi_level_percent": {"Sc 3d": 52, "Zr 4d": 28, "N 2p": 18, "the rest": 2}, "states_at_the_fermi_level_per_eV_per_atom_of_its_element": {"Sc 3d": 0.18, "Zr 4d": 0.39, "N 2p": 0.049}}, "ground_state": {"method": "r²SCAN", "program": "our DFT code", "energy_above_hull_meV_per_atom": 4, "magnetic_order": "none"}, "notes_on_the_results": {"notes": ["Within 1.5 eV of the Fermi level the density of states, per eV and atom and averaged over about 0.1 eV, is highest (0.36) at the upper end of that range. Unaveraged, it is under 0.002, as in a gap or a very light band, from about −1.63 to −1.38 eV."]}, "run_times": {"this_property": ["Our DFT code, r²SCAN single point with density of states (10 atoms, 11×11×11 k-mesh, 21×21×21 k-mesh for the density of states): 43 s on 16 vCPUs (AMD EPYC)."]}}